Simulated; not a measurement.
{"formula": "LiGaH3", "space_group": "P2_1/c", "property": "orbital make-up of the electronic states", "method": {"name": "r²SCAN, with Löwdin's projections of the states", "program": "our DFT code", "known_error": "In our tests on 61 crystals, our DFT code and VASP agreed within 0.05 eV on a centre and 1 point on a share nine times in ten, but another choice of orbitals often changes a share by 10 to 60% of itself, and typically moves a centre by 0.1 eV, or by 0.3 for an early metal's d and 0.7 for a metal's p."}, "notes": ["Our DFT code projects the states on free atoms' orbitals, made orthogonal by Löwdin's method, and our own script averages over energy, so counts and shares are approximate.", "A shell's centre is the mean energy of the middle 80% of its filled states, over all its element's atoms, and its marks are the means around their 10% and 90% points. Its count includes its share of the bonds, so a formally empty shell has one too.", "Energies are from the valence-band top, and states are counted down to −12 eV, or −17 for Ga 4s and Ga 4p. A shell may have gaps between its marks, so its centre is a mean and needn't be a level. Weight in a distant band can pull a mark far out, and the centre too.", "The shares of the highest filled and the lowest empty state are means over any states that are degenerate with them. Those within 0.3 eV can differ, since a flatter band nearby can outweigh that state.", "The rest of the states lies in shells that aren't named, such as most elements' outer s, or in no orbital, as between the atoms. Most metals' empty p shells aren't projected on, so their neighbours' counts and shares take in part of that weight.", "The remaining notes are on the crystal's structure and ground state.", "The gap in r²SCAN is typically 20 to 30% too narrow, by our tests."], "values": {"filled_shells": {"Ga 4s": {"electrons_per_atom": 1.0, "centre_eV": -6.65, "lower_mark_eV": -7.7, "upper_mark_eV": -3.0}, "Ga 4p": {"electrons_per_atom": 2.2, "centre_eV": -2.1, "lower_mark_eV": -4.7, "upper_mark_eV": -0.5}, "H 1s": {"electrons_per_atom": 1.2, "centre_eV": -3.1, "lower_mark_eV": -6.9, "upper_mark_eV": -1.3}}, "shares_within_0.3_eV_of_the_valence_band_top_percent": {"Ga 4p": 65, "H 1s": 26, "Ga 4s": 7, "the rest": 2}, "shares_within_0.3_eV_of_the_conduction_band_bottom_percent": {"Ga 4p": 49, "H 1s": 23, "Ga 4s": 5, "the rest": 22}, "shares_of_the_highest_filled_state_percent": {"Ga 4p": 70, "H 1s": 23, "Ga 4s": 5, "the rest": 1}, "shares_of_the_lowest_empty_state_percent": {"Ga 4p": 46, "H 1s": 24, "Ga 4s": 8, "the rest": 22}}, "structure": {"cell": {"a": 5.75, "b": 4.677, "c": 9.037, "beta": 105.1}, "sites": [["Li", "4e", 0.1566, 0.0696, 0.1733], ["Ga", "4e", 0.3316, 0.6228, 0.4163], ["H", "4e", 0.1315, 0.7293, 0.5009], ["H", "4e", 0.1536, 0.0688, 0.7838], ["H", "4e", 0.3996, 0.6092, 0.8281]], "relaxed_in": "r²SCAN", "starting_structure": "a calculated one from the Alexandria database"}, "ground_state": {"method": "r²SCAN", "program": "our DFT code", "energy_above_hull_meV_per_atom": 20, "magnetic_order": "none"}, "run_times": {"this_property": ["Our DFT code, r²SCAN single point with density of states (20 atoms, 90 k-points, 840-point k-mesh for the density of states): 35 s on 16 vCPUs (Intel Xeon)."]}}